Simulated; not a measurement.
{"conductor": "Al3Zr (D023)", "space_group": "I4/mmm (139)", "shape": "a free-standing (101) film with both faces ending in Al that, as cut, lies 0.49 Å above the next layer, of Al", "atoms_in_the_bare_cut's_repeat": "Al31Zr10", "nominal_thickness_nm_at_r²SCAN's_lattice": 2.0, "series": ["The (101) films of Al3Zr (D023) with both faces ending in Al that, as cut, lies 0.49 Å above the next layer, of Al", "Conductors' bare films of about 1.8 nm in thickness"], "about": "The ballistic conductance counts the channels that are open along the current, with the atoms at rest. It's the most that this perfect periodic structure could pass, with ideal contacts, and isn't a resistivity: a real line conducts far less once it's longer than a mean free path, and roughness can scatter its surface's states most.", "method": "Plane-wave PAW DFT in VASP, in r²SCAN, PBEsol, RPBE and PBEsol+SOC, at 450 eV, with the datasets Al and Zr_sv, about 15 Å of vacuum and no dipole correction. The structure is r²SCAN's, and in PBEsol and RPBE it's scaled evenly to that method's own bulk volume, without being relaxed again. PBEsol+SOC adds spin–orbit coupling to PBEsol's converged potential, without further self-consistency. The self-consistent run, which gives the work function, has a Gaussian smearing of 0.06 eV, and k-points that span 60 Å or more. In its fixed potential we took the bands and their slopes at 72 k-points in r²SCAN. Our own script then continued each level linearly across its cell of that mesh, found the chemical potential at 300 K, and averaged the number of open channels over the electrons' energies. The bulk's values are calculated likewise, along the same direction. The nominal thickness is that of a layer that holds the conductor's atoms at the bulk's mean volume for an atom. The excess energy is at 0 K, over as much of the bulk crystal as its atoms make, with the rest as Al metal. That is a lower bound, as the conductor may form a richer compound before it can stand beside that element. 1 fΩ m² is 10⁻¹⁵ Ω m², and one quantum is 77.5 µS.", "structure_found_by": "It's a flat cut through the crystal. It keeps r²SCAN's bulk lattice along its plane, in the shortest repeat. PBEsol relaxed all its atoms, both as cut and from a shaken start with no symmetry. The shaken one ended no lower, to within 11 meV, so r²SCAN then relaxed the other. Longer repeats and other packings weren't searched, so it needn't be the lowest form, and a real film might reconstruct or break up. r²SCAN's relaxation has 0.1 eV of smearing, and k-points that span 40 Å or more. With those it also tried a start with parallel moments and one with mixed signs. No moment of 0.1 μB stayed that lowers the cell by 3 meV, so the final runs start with no spin.", "tests": "Our sums gave free electrons' exact conductance within 1% in one, two and three dimensions, but they can miscount at a node or a small gap, usually upwards, unless the mesh there is very fine. Several metals' bulk conductances are within about 1% of those that a second code, our DFT code, gave by another method, and CoSi's and CuAl2's within 3%. A finer mesh moved most tested bulks' by at most about 1%. In seven films, of Cu, Ru, Mo, NiAl, MoP, CoSi and NbAs, a cutoff of 600 eV, 5 Å more vacuum, denser k-points or a finer mesh for the bands moved r²SCAN's conductance by at most 1.1%, its excess energy by 0.4% and its work function by 0.03 eV (0.7%). ", "lab_check": "The conductance hasn't been checked against measurements. The work functions missed our check, on 24 clean faces of ten elements, in films of 1.5 nm or more, against Derry, Kern and Worth's recommended values (as arXiv:1902.07811 quotes them). On average r²SCAN's were 0.28 eV (5.9%) off, PBEsol's 0.20 eV (4.2%) and RPBE's 0.41 eV (8.7%), mostly too low, where our mark was 5%. Their changes between faces were 38 to 43% off, against a mark of 35%, though about 89% had the right sign.", "results": {"r²SCAN": {"ballistic_conductance_along": {"[010]": {"in_quanta_of_2e2_over_h_per_nm_of_width": 9.37, "per_area_of_the_cross_section_per_fOhm_m2": 0.364, "the_bulk's_per_fOhm_m2": 0.435, "over_the_bulk's": 0.835, "quanta_with_the_chemical_potential_shifted_by_eV": {"-0.2": 9.19, "-0.1": 10.1, "+0.1": 8.74, "+0.2": 8.0}, "conductivity_over_the_bulk's_if_all_states_had_one_lifetime": 0.456}, "[1-1-1]": {"in_quanta_of_2e2_over_h_per_nm_of_width": 5.76, "per_area_of_the_cross_section_per_fOhm_m2": 0.223, "the_bulk's_per_fOhm_m2": 0.313, "over_the_bulk's": 0.714, "quanta_with_the_chemical_potential_shifted_by_eV": {"-0.2": 6.41, "-0.1": 6.76, "+0.1": 4.97, "+0.2": 4.43}, "conductivity_over_the_bulk's_if_all_states_had_one_lifetime": 0.302}}, "density_of_states_at_the_chemical_potential_per_eV_and_atom_of_the_conductor": 0.424, "the_bulk's_density_of_states": 0.238, "work_function_eV": 4.7, "excess_energy_eV_per_atom": 0.206, "excess_energy_per_nominal_surface_J_m2": 1.91}, "PBEsol": {"lengths_scaled_by": 0.9977, "ballistic_conductance_along": {"[010]": {"in_quanta_of_2e2_over_h_per_nm_of_width": 9.35, "per_area_of_the_cross_section_per_fOhm_m2": 0.364, "the_bulk's_per_fOhm_m2": 0.442, "over_the_bulk's": 0.824, "quanta_with_the_chemical_potential_shifted_by_eV": {"-0.2": 9.15, "-0.1": 10.1, "+0.1": 8.75, "+0.2": 8.17}, "conductivity_over_the_bulk's_if_all_states_had_one_lifetime": 0.451}, "[1-1-1]": {"in_quanta_of_2e2_over_h_per_nm_of_width": 5.85, "per_area_of_the_cross_section_per_fOhm_m2": 0.228, "the_bulk's_per_fOhm_m2": 0.315, "over_the_bulk's": 0.723, "quanta_with_the_chemical_potential_shifted_by_eV": {"-0.2": 6.09, "-0.1": 6.74, "+0.1": 4.99, "+0.2": 4.56}, "conductivity_over_the_bulk's_if_all_states_had_one_lifetime": 0.301}}, "density_of_states_at_the_chemical_potential_per_eV_and_atom_of_the_conductor": 0.457, "the_bulk's_density_of_states": 0.256, "work_function_eV": 4.64, "excess_energy_eV_per_atom": 0.208, "excess_energy_per_nominal_surface_J_m2": 1.95}, "RPBE": {"lengths_scaled_by": 1.0113, "ballistic_conductance_along": {"[010]": {"in_quanta_of_2e2_over_h_per_nm_of_width": 9.26, "per_area_of_the_cross_section_per_fOhm_m2": 0.356, "the_bulk's_per_fOhm_m2": 0.428, "over_the_bulk's": 0.832, "quanta_with_the_chemical_potential_shifted_by_eV": {"-0.2": 9.17, "-0.1": 10.1, "+0.1": 8.65, "+0.2": 8.08}, "conductivity_over_the_bulk's_if_all_states_had_one_lifetime": 0.452}, "[1-1-1]": {"in_quanta_of_2e2_over_h_per_nm_of_width": 5.77, "per_area_of_the_cross_section_per_fOhm_m2": 0.221, "the_bulk's_per_fOhm_m2": 0.305, "over_the_bulk's": 0.726, "quanta_with_the_chemical_potential_shifted_by_eV": {"-0.2": 6.12, "-0.1": 6.58, "+0.1": 4.75, "+0.2": 4.52}, "conductivity_over_the_bulk's_if_all_states_had_one_lifetime": 0.304}}, "density_of_states_at_the_chemical_potential_per_eV_and_atom_of_the_conductor": 0.472, "the_bulk's_density_of_states": 0.261, "work_function_eV": 4.51, "excess_energy_eV_per_atom": 0.181, "excess_energy_per_nominal_surface_J_m2": 1.64}, "PBEsol+SOC": {"lengths_scaled_by": 0.9977, "ballistic_conductance_along": {"[010]": {"in_quanta_of_2e2_over_h_per_nm_of_width": 9.29, "per_area_of_the_cross_section_per_fOhm_m2": 0.361, "the_bulk's_per_fOhm_m2": 0.441, "over_the_bulk's": 0.819, "quanta_with_the_chemical_potential_shifted_by_eV": {"-0.2": 9.11, "-0.1": 10.0, "+0.1": 8.73, "+0.2": 8.16}, "conductivity_over_the_bulk's_if_all_states_had_one_lifetime": 0.445}, "[1-1-1]": {"in_quanta_of_2e2_over_h_per_nm_of_width": 5.67, "per_area_of_the_cross_section_per_fOhm_m2": 0.221, "the_bulk's_per_fOhm_m2": 0.315, "over_the_bulk's": 0.701, "quanta_with_the_chemical_potential_shifted_by_eV": {"-0.2": 6.05, "-0.1": 6.65, "+0.1": 4.88, "+0.2": 4.46}, "conductivity_over_the_bulk's_if_all_states_had_one_lifetime": 0.289}}, "density_of_states_at_the_chemical_potential_per_eV_and_atom_of_the_conductor": 0.457, "the_bulk's_density_of_states": 0.256}}, "agreement_on_the_conductance_per_area": {"[010]": {"range_across_methods_as_percent_of_their_mean": 2, "it_is": "below the bulk's in every method"}, "[1-1-1]": {"range_across_methods_as_percent_of_their_mean": 3, "it_is": "below the bulk's in every method"}}, "inside_the_film": {"about": "In r²SCAN. The shares of the conductance along [010] weigh each state by its projections on the atoms' spheres, which favour d orbitals.", "layers": 41, "spacings_of_the_top_layers_in_the_bulk_and_here_A": [[0.489, 0.572], [0.485, 0.512], [0.511, 0.325]], "percent_of_the_conductance_by_layer_from_the_top": [["Al", 2.3], ["Al", 1.9], ["Al", 1.2], ["Zr", 9.3], ["Al", 0.9], ["Zr", 8.0], ["Al", 0.8], ["Al", 1.0], ["Al", 0.6], ["Al", 0.7], ["Al", 0.7], ["Zr", 6.1], ["Al", 0.6], ["Zr", 6.2], ["Al", 0.6], ["Al", 0.7], ["Al", 0.5], ["Al", 0.6], ["Al", 0.6], ["Zr", 6.4], ["Al", 0.6], ["Zr", 6.4], ["Al", 0.6], ["Al", 0.6], ["Al", 0.5], ["Al", 0.7], ["Al", 0.6], ["Zr", 6.2], ["Al", 0.6], ["Zr", 6.1], ["Al", 0.7], ["Al", 0.7], ["Al", 0.6], ["Al", 1.0], ["Al", 0.8], ["Zr", 8.0], ["Al", 0.9], ["Zr", 9.3], ["Al", 1.2], ["Al", 1.9], ["Al", 2.3]]}, "structure_in_r²SCAN": {"repeat_A": [[3.998, 0.0, 0.0], [1.999, 8.8363, 0.0]], "currents'_directions": {"[010]": [1.0, 0.0, 0.0], "[1-1-1]": [0.221, 0.975, 0.0]}, "atoms_A": [["Al", 3.998, 4.3, 7.457], ["Al", 1.999, 6.3, 8.029], ["Al", 1.999, -0.602, 8.54], ["Zr", 3.998, 1.648, 8.866], ["Al", 1.999, 3.651, 9.335], ["Zr", 3.998, 5.631, 10.011], ["Al", 1.999, 7.805, 10.429], ["Al", 1.999, 1.082, 10.833], ["Al", 3.998, 3.148, 11.335], ["Al", 1.999, 5.219, 11.901], ["Al", 3.998, 7.363, 12.38], ["Zr", 3.998, 0.73, 12.874], ["Al", 1.999, 2.701, 13.333], ["Zr", 3.998, 4.682, 13.82], ["Al", 1.999, 6.9, 14.326], ["Al", 1.999, 0.139, 14.801], ["Al", 3.998, 2.248, 15.29], ["Al", 1.999, 4.361, 15.79], ["Al", 3.998, 6.451, 16.27], ["Zr", 3.998, -0.177, 16.793], ["Al", 1.999, 1.809, 17.25], ["Zr", 3.998, 3.795, 17.707], ["Al", 1.999, 6.003, 18.23], ["Al", 3.998, 8.093, 18.71], ["Al", 3.998, 1.369, 19.21], ["Al", 1.999, 3.479, 19.699], ["Al", 3.998, 5.554, 20.174], ["Zr", 1.999, 7.772, 20.68], ["Al", 1.999, 0.917, 21.167], ["Zr", 3.998, 2.888, 21.626], ["Al", 1.999, 5.091, 22.12], ["Al", 3.998, 7.235, 22.599], ["Al", 3.998, 0.47, 23.165], ["Al", 1.999, 2.536, 23.667], ["Al", 3.998, 4.649, 24.071], ["Zr", 1.999, 6.823, 24.489], ["Al", 1.999, -0.033, 25.165], ["Zr", 3.998, 1.97, 25.634], ["Al", 1.999, 4.22, 25.96], ["Al", 3.998, 6.154, 26.471], ["Al", 0.0, -0.682, 27.043]]}, "run_times": ["r²SCAN relaxation of a bulk crystal, in VASP, 4 runs (1 to 8 atoms): 12 to 1,015 s each on 16 vCPUs (AMD EPYC, Intel Xeon).", "r²SCAN bands of a bulk crystal, in VASP (8 atoms): 2,958 s on 32 vCPUs (AMD EPYC).", "PBEsol relaxation of a bulk crystal, in VASP, 4 runs (1 to 8 atoms): 6 to 493 s each on 16 vCPUs (AMD EPYC).", "PBEsol bands of a bulk crystal, in VASP (8 atoms): 1,042 s on 32 vCPUs (Intel Xeon).", "RPBE relaxation of a bulk crystal, in VASP, 4 runs (1 to 8 atoms): 6 to 1,514 s each on 16 vCPUs (AMD EPYC, Intel Xeon).", "RPBE bands of a bulk crystal, in VASP (8 atoms): 1,830 s on 32 vCPUs (AMD EPYC).", "PBEsol bands with spin–orbit coupling of a bulk crystal, in VASP (8 atoms): 4,928 s on 32 vCPUs (Intel Xeon).", "PBEsol relaxation of a film, in VASP, 2 runs (41 atoms): 663 to 1,807 s each on 32 vCPUs (AMD EPYC).", "r²SCAN relaxation of a film, in VASP (41 atoms): 3,637 s on 32 vCPUs (AMD EPYC).", "r²SCAN single point of a film, in VASP, 2 runs (41 atoms): 4,771 to 7,124 s each on 32 vCPUs (AMD EPYC).", "r²SCAN bands of a film, in VASP (41 atoms): 6,727 s on 32 vCPUs (AMD EPYC).", "r²SCAN single point of a bulk crystal, in VASP, 2 runs (1 to 8 atoms): 20 to 2,388 s each on 16 vCPUs (AMD EPYC).", "PBEsol bands of a film, in VASP (41 atoms): 2,364 s on 32 vCPUs (AMD EPYC).", "PBEsol single point of a bulk crystal, in VASP, 2 runs (1 to 8 atoms): 5 to 1,086 s each on 16 vCPUs (AMD EPYC).", "RPBE bands of a film, in VASP (41 atoms): 2,664 s on 32 vCPUs (AMD EPYC).", "RPBE single point of a bulk crystal, in VASP, 2 runs (1 to 8 atoms): 37 to 740 s each on 16 vCPUs (AMD EPYC, Intel Xeon).", "PBEsol bands with spin–orbit coupling of a film, in VASP (41 atoms): 11,846 s on 32 vCPUs (Intel Xeon)."]}